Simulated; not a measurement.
{"formula": "CoNb4Te4", "space_group": "Pbam", "property": "band gap", "method": {"name": "HSE06, without phonons or spin–orbit coupling", "program": "dft", "known_error": "In our tests HSE06 left no gap in two magnets that are measured to have one of about 1 eV or more."}, "notes": ["The calculation keeps the crystal's symmetry, so it could miss a gap that needs orbitals or charges to order, or atoms to pair.", "The remaining notes are on the crystal's structure and ground state.", "r²SCAN+rVV10 can give a metal moments that are too large, or that the real one lacks, and can choose the wrong order."], "values": {"band_gap_eV": 0.0}, "structure": {"cell": {"a": 10.575, "b": 18.343, "c": 4.823}, "sites": [["Co", "4e", 0, 0, 0.25], ["Nb", "4g", 0.0649, 0.1204, 0], ["Nb", "4g", 0.2108, 0.964, 0], ["Nb", "4h", 0.1031, 0.8892, 0.5], ["Nb", "4h", 0.1942, 0.06, 0.5], ["Te", "4g", 0.1673, 0.6022, 0], ["Te", "4g", 0.1746, 0.8114, 0], ["Te", "4h", 0.1069, 0.2065, 0.5], ["Te", "4h", 0.142, 0.4365, 0.5]], "relaxed_in": "r²SCAN+rVV10", "starting_structure": "a calculated one from the Materials Cloud three-dimensional crystals database, as copied in the data set Massive Atomic Diversity"}, "ground_state": {"method": "r²SCAN+rVV10", "program": "dft", "energy_above_hull_meV_per_atom": 0, "band_gap_eV": 0.0, "band_gap_with_spin_orbit_eV": 0.0, "magnetic_order": "antiferromagnetic"}, "run_times": {"this_property": ["HSE06 single point with band energies, 2 runs (36 atoms, 6 k-points, bands at 7 k-points, spin-polarised): 3.4 to 3.6 min each on 32 vCPUs (AMD EPYC).", "PBEsol+U single point, 2 runs (36 atoms, 4 k-points, spin-polarised): 35 s to 1.9 min each on 4 vCPUs (AMD EPYC).", "PBEsol+U search for the lowest filling of the orbitals (36 atoms, 4 k-points, spin-polarised, light settings): 13 min on 16 vCPUs (AMD EPYC).", "Together these used 7.4 vCPU-hours."]}}